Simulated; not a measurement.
{"material": "amorphous Sn₀.₇Ta₀.₃O₂.₁₅ on GaN", "family": "amorphous insulators on GaN and silicon carbide", "design": {"channel": "GaN", "host": "Sn", "guest": "Ta", "share": 0.3, "nitrogen": 0}, "what": "one periodic stack of amorphous Sn₀.₇Ta₀.₃O₂.₁₅ and GaN(0001), with two interfaces", "formula": "Ga120Sn24Ta10H18N120O82", "method": "Quenched from the melt with the learned potential PET-MAD, and partly relaxed in r²SCAN with the channel's inner planes held. The barriers use this stack's line-up, HSE06 edges for the channel, and dielectric-dependent PBE0 edges for the vibrating glass. The channel is two mirrored halves, whose backs are capped with hydrogen and face each other across a gap.", "check_against_measurements": {"summary": "Barriers for holes were compared with 18 photoemission values from three groups, mostly of simple oxides on GaN. A change of insulator within one group's values was 0.63 eV off, against 1.03 eV for predicting no change, but among the metal oxides alone it was hardly better than predicting no change. Barriers for electrons failed the same check (1.6 eV off, no better than no change), and oxynitrides, the interface's own dipole and the other properties are unchecked.", "properties": {"barrier for holes": {"bar": "missed, with an error in a change of 0.63 eV, where 0.5 was allowed and predicting no change gives 1.03", "least_change_taken_as_resolved": "0.65 eV"}}, "failed": {"barrier for electrons": "an error in a change of 1.63 eV, against a bar of 0.50 and 1.60 for predicting no change"}}, "known_limit": "Against 12 measured cases on GaN and SiC, ten of this method's conduction edges were within about 0.8 eV, as often high as low. MgO's was about 3 eV too low, and that of an oxide of Al and Ti 1.5 eV too high. So a change in the barrier for electrons between insulators was no better than predicting none.", "caveats": ["By our own rule, a cell is partly crystallised if its cations' strongest Bragg peak is over half a perfect crystal's. Glassy ones have 0.15 to 0.4 of it, and some lie between.", "The hybrid's gaps of these glasses can miss those of real films by about 2 eV either way. Silica's is 9.9 eV against a measured 8.9 (Afanas'ev and Stesmans, 2000), and MgO's barriers on GaN are 2.3 eV for holes and 0.1 for electrons, against a measured 1.2 and 2.8 (Supardan and colleagues, 2019)."], "quench_ps": 13.8, "partly_crystallised": false, "strongest_bragg_peak_of_the_cations": 0.418, "barriers_ev": {"electrons": -0.53, "holes": 1.51}, "r2scan_gap_at_one_k_point_ev": 1.898, "largest_force_left_ev_angstrom": 0.113, "structure_from_learned_potential": {"lattice_angstrom": [[9.567, 5.524, 0.0], [-9.567, 5.524, 0.0], [0.0, 0.0, 46.795]], "sites_fractional": [["Ga", 0.0029, 0.4985, 0.5983], ["Ga", 0.1661, 0.8324, 0.5999], ["Ga", 0.9948, 0.9964, 0.603], ["Ga", 0.1652, 0.3293, 0.5969], ["Ga", 0.3362, 0.664, 0.5976], ["Ga", 0.331, 0.1632, 0.5996], ["Ga", 0.5009, 0.4959, 0.5988], ["Ga", 0.6679, 0.8329, 0.5991], ["Ga", 0.4955, 0.9968, 0.6006], ["Ga", 0.6687, 0.3326, 0.5992], ["Ga", 0.8354, 0.6658, 0.6014], ["Ga", 0.831, 0.1681, 0.6018], ["N", 0.1695, 0.6666, 0.5854], ["N", 0.3304, 0.9969, 0.5856], ["N", 0.1618, 0.1601, 0.5863], ["N", 0.3358, 0.4971, 0.5847], ["N", 0.5011, 0.8326, 0.5857], ["N", 0.5008, 0.3305, 0.5856], ["N", 0.6689, 0.6639, 0.5861], ["N", 0.8322, 0.0025, 0.5868], ["N", 0.6632, 0.1636, 0.5864], ["N", 0.8359, 0.5006, 0.5863], ["N", 0.9991, 0.8324, 0.5867], ["N", 0.9972, 0.3306, 0.5851], ["Ga", 0.167, 0.6671, 0.544], ["Ga", 0.3329, 0.9993, 0.5444], ["Ga", 0.1654, 0.1644, 0.5446], ["Ga", 0.3341, 0.4997, 0.5435], ["Ga", 0.5007, 0.8339, 0.5442], ["Ga", 0.4999, 0.3327, 0.5442], ["Ga", 0.6674, 0.6662, 0.5445], ["Ga", 0.8339, 0.0011, 0.5451], ["Ga", 0.6663, 0.1658, 0.5448], ["Ga", 0.8335, 0.5005, 0.5444], ["Ga", 0.9997, 0.8335, 0.545], ["Ga", 0.9986, 0.3324, 0.5439], ["N", 0.0, 0.5, 0.5304], ["N", 0.1667, 0.8333, 0.5304], ["N", 0.0, 0.0, 0.5304], ["N", 0.1667, 0.3333, 0.5304], ["N", 0.3333, 0.6667, 0.5304], ["N", 0.3333, 0.1667, 0.5304], ["N", 0.5, 0.5, 0.5304], ["N", 0.6667, 0.8333, 0.5304], ["N", 0.5, 0.0, 0.5304], ["N", 0.6667, 0.3333, 0.5304], ["N", 0.8333, 0.6667, 0.5304], ["N", 0.8333, 0.1667, 0.5304], ["Ga", 0.0, 0.5, 0.4886], ["Ga", 0.1667, 0.8333, 0.4886], ["Ga", 0.0, 0.0, 0.4886], ["Ga", 0.1667, 0.3333, 0.4886], ["Ga", 0.3333, 0.6667, 0.4886], ["Ga", 0.3333, 0.1667, 0.4886], ["Ga", 0.5, 0.5, 0.4886], ["Ga", 0.6667, 0.8333, 0.4886], ["Ga", 0.5, 0.0, 0.4886], ["Ga", 0.6667, 0.3333, 0.4886], ["Ga", 0.8333, 0.6667, 0.4886], ["Ga", 0.8333, 0.1667, 0.4886], ["N", 0.1667, 0.6667, 0.4749], ["N", 0.3333, 1.0, 0.4749], ["N", 0.1667, 0.1667, 0.4749], ["N", 0.3333, 0.5, 0.4749], ["N", 0.5, 0.8333, 0.4749], ["N", 0.5, 0.3333, 0.4749], ["N", 0.6667, 0.6667, 0.4749], ["N", 0.8333, 1.0, 0.4749], ["N", 0.6667, 0.1667, 0.4749], ["N", 0.8333, 0.5, 0.4749], ["N", 0.0, 0.8333, 0.4749], ["N", 1.0, 0.3333, 0.4749], ["Ga", 0.1667, 0.6667, 0.4331], ["Ga", 0.3333, 1.0, 0.4331], ["Ga", 0.1667, 0.1667, 0.4331], ["Ga", 0.3333, 0.5, 0.4331], ["Ga", 0.5, 0.8333, 0.4331], ["Ga", 0.5, 0.3333, 0.4331], ["Ga", 0.6667, 0.6667, 0.4331], ["Ga", 0.8333, 1.0, 0.4331], ["Ga", 0.6667, 0.1667, 0.4331], ["Ga", 0.8333, 0.5, 0.4331], ["Ga", 0.0, 0.8333, 0.4331], ["Ga", 1.0, 0.3333, 0.4331], ["N", 0.0, 0.5, 0.4194], ["N", 0.1667, 0.8333, 0.4194], ["N", 0.0, 0.0, 0.4194], ["N", 0.1667, 0.3333, 0.4194], ["N", 0.3333, 0.6667, 0.4194], ["N", 0.3333, 0.1667, 0.4194], ["N", 0.5, 0.5, 0.4194], ["N", 0.6667, 0.8333, 0.4194], ["N", 0.5, 0.0, 0.4194], ["N", 0.6667, 0.3333, 0.4194], ["N", 0.8333, 0.6667, 0.4194], ["N", 0.8333, 0.1667, 0.4194], ["Ga", 0.0, 0.5, 0.3776], ["Ga", 0.1667, 0.8333, 0.3776], ["Ga", 0.0, 0.0, 0.3776], ["Ga", 0.1667, 0.3333, 0.3776], ["Ga", 0.3333, 0.6667, 0.3776], ["Ga", 0.3333, 0.1667, 0.3776], ["Ga", 0.5, 0.5, 0.3776], ["Ga", 0.6667, 0.8333, 0.3776], ["Ga", 0.5, 0.0, 0.3776], ["Ga", 0.6667, 0.3333, 0.3776], ["Ga", 0.8333, 0.6667, 0.3776], ["Ga", 0.8333, 0.1667, 0.3776], ["N", 0.1667, 0.6667, 0.3639], ["N", 0.3333, 1.0, 0.3639], ["N", 0.1667, 0.1667, 0.3639], ["N", 0.3333, 0.5, 0.3639], ["N", 0.5, 0.8333, 0.3639], ["N", 0.5, 0.3333, 0.3639], ["N", 0.6667, 0.6667, 0.3639], ["N", 0.8333, 1.0, 0.3639], ["N", 0.6667, 0.1667, 0.3639], ["N", 0.8333, 0.5, 0.3639], ["N", 0.0, 0.8333, 0.3639], ["N", 1.0, 0.3333, 0.3639], ["H", 0.3333, 1.0, 0.3421], ["H", 0.1667, 0.1667, 0.3421], ["H", 0.3333, 0.5, 0.3421], ["H", 0.5, 0.8333, 0.3421], ["H", 0.6667, 0.6667, 0.3421], ["H", 0.6667, 0.1667, 0.3421], ["H", 0.8333, 0.5, 0.3421], ["H", 0.0, 0.8333, 0.3421], ["H", 1.0, 0.3333, 0.3421], ["Ga", 0.0009, 0.5005, 0.0009], ["Ga", 0.1655, 0.8347, 0.0003], ["Ga", 0.997, 0.9975, 0.9998], ["Ga", 0.1693, 0.336, 0.0005], ["Ga", 0.3346, 0.6691, 0.0003], ["Ga", 0.3335, 0.1676, 0.999], ["Ga", 0.4991, 0.4993, 0.0004], ["Ga", 0.6671, 0.8337, 0.9997], ["Ga", 0.505, 0.0024, 0.9989], ["Ga", 0.6643, 0.3317, 0.0004], ["Ga", 0.8319, 0.6616, 0.0015], ["Ga", 0.8339, 0.167, 0.9997], ["N", 0.1671, 0.6677, 0.0138], ["N", 0.3356, 1.0, 0.0128], ["N", 0.1651, 0.1661, 0.0131], ["N", 0.3348, 0.5031, 0.0144], ["N", 0.5008, 0.8339, 0.0137], ["N", 0.4997, 0.3336, 0.0143], ["N", 0.6668, 0.667, 0.0134], ["N", 0.8319, 0.0006, 0.014], ["N", 0.6693, 0.1692, 0.014], ["N", 0.8327, 0.4963, 0.0145], ["N", 0.9982, 0.8312, 0.0144], ["N", 0.9999, 0.3331, 0.0137], ["Ga", 0.167, 0.667, 0.0554], ["Ga", 0.3342, 0.0002, 0.0547], ["Ga", 0.1667, 0.1665, 0.0549], ["Ga", 0.3336, 0.5006, 0.0556], ["Ga", 0.5002, 0.8337, 0.0551], ["Ga", 0.4999, 0.3332, 0.0554], ["Ga", 0.6664, 0.667, 0.0552], ["Ga", 0.8332, 0.0002, 0.0552], ["Ga", 0.6671, 0.1669, 0.0553], ["Ga", 0.8331, 0.4991, 0.0558], ["Ga", 0.0, 0.8333, 0.0556], ["Ga", 0.9996, 0.3328, 0.0553], ["N", 0.0, 0.5, 0.0692], ["N", 0.1667, 0.8333, 0.0692], ["N", 0.0, 0.0, 0.0692], ["N", 0.1667, 0.3333, 0.0692], ["N", 0.3333, 0.6667, 0.0692], ["N", 0.3333, 0.1667, 0.0692], ["N", 0.5, 0.5, 0.0692], ["N", 0.6667, 0.8333, 0.0692], ["N", 0.5, 0.0, 0.0692], ["N", 0.6667, 0.3333, 0.0692], ["N", 0.8333, 0.6667, 0.0692], ["N", 0.8333, 0.1667, 0.0692], ["Ga", 0.0, 0.5, 0.111], ["Ga", 0.1667, 0.8333, 0.111], ["Ga", 0.0, 0.0, 0.111], ["Ga", 0.1667, 0.3333, 0.111], ["Ga", 0.3333, 0.6667, 0.111], ["Ga", 0.3333, 0.1667, 0.111], ["Ga", 0.5, 0.5, 0.111], ["Ga", 0.6667, 0.8333, 0.111], ["Ga", 0.5, 0.0, 0.111], ["Ga", 0.6667, 0.3333, 0.111], ["Ga", 0.8333, 0.6667, 0.111], ["Ga", 0.8333, 0.1667, 0.111], ["N", 0.1667, 0.6667, 0.1247], ["N", 0.3333, 1.0, 0.1247], ["N", 0.1667, 0.1667, 0.1247], ["N", 0.3333, 0.5, 0.1247], ["N", 0.5, 0.8333, 0.1247], ["N", 0.5, 0.3333, 0.1247], ["N", 0.6667, 0.6667, 0.1247], ["N", 0.8333, 1.0, 0.1247], ["N", 0.6667, 0.1667, 0.1247], ["N", 0.8333, 0.5, 0.1247], ["N", 0.0, 0.8333, 0.1247], ["N", 1.0, 0.3333, 0.1247], ["Ga", 0.1667, 0.6667, 0.1665], ["Ga", 0.3333, 1.0, 0.1665], ["Ga", 0.1667, 0.1667, 0.1665], ["Ga", 0.3333, 0.5, 0.1665], ["Ga", 0.5, 0.8333, 0.1665], ["Ga", 0.5, 0.3333, 0.1665], ["Ga", 0.6667, 0.6667, 0.1665], ["Ga", 0.8333, 1.0, 0.1665], ["Ga", 0.6667, 0.1667, 0.1665], ["Ga", 0.8333, 0.5, 0.1665], ["Ga", 0.0, 0.8333, 0.1665], ["Ga", 1.0, 0.3333, 0.1665], ["N", 0.0, 0.5, 0.1802], ["N", 0.1667, 0.8333, 0.1802], ["N", 0.0, 0.0, 0.1802], ["N", 0.1667, 0.3333, 0.1802], ["N", 0.3333, 0.6667, 0.1802], ["N", 0.3333, 0.1667, 0.1802], ["N", 0.5, 0.5, 0.1802], ["N", 0.6667, 0.8333, 0.1802], ["N", 0.5, 0.0, 0.1802], ["N", 0.6667, 0.3333, 0.1802], ["N", 0.8333, 0.6667, 0.1802], ["N", 0.8333, 0.1667, 0.1802], ["Ga", 0.0, 0.5, 0.222], ["Ga", 0.1667, 0.8333, 0.222], ["Ga", 0.0, 0.0, 0.222], ["Ga", 0.1667, 0.3333, 0.222], ["Ga", 0.3333, 0.6667, 0.222], ["Ga", 0.3333, 0.1667, 0.222], ["Ga", 0.5, 0.5, 0.222], ["Ga", 0.6667, 0.8333, 0.222], ["Ga", 0.5, 0.0, 0.222], ["Ga", 0.6667, 0.3333, 0.222], ["Ga", 0.8333, 0.6667, 0.222], ["Ga", 0.8333, 0.1667, 0.222], ["N", 0.1667, 0.6667, 0.2357], ["N", 0.3333, 1.0, 0.2357], ["N", 0.1667, 0.1667, 0.2357], ["N", 0.3333, 0.5, 0.2357], ["N", 0.5, 0.8333, 0.2357], ["N", 0.5, 0.3333, 0.2357], ["N", 0.6667, 0.6667, 0.2357], ["N", 0.8333, 1.0, 0.2357], ["N", 0.6667, 0.1667, 0.2357], ["N", 0.8333, 0.5, 0.2357], ["N", 0.0, 0.8333, 0.2357], ["N", 1.0, 0.3333, 0.2357], ["H", 0.3333, 1.0, 0.2575], ["H", 0.1667, 0.1667, 0.2575], ["H", 0.3333, 0.5, 0.2575], ["H", 0.5, 0.8333, 0.2575], ["H", 0.6667, 0.6667, 0.2575], ["H", 0.6667, 0.1667, 0.2575], ["H", 0.8333, 0.5, 0.2575], ["H", 0.0, 0.8333, 0.2575], ["H", 1.0, 0.3333, 0.2575], ["O", 0.1383, 0.8155, 0.961], ["Ta", 0.1741, 0.4934, 0.6593], ["Ta", 0.4488, 0.0101, 0.8879], ["O", 0.2408, 0.6594, 0.781], ["Sn", 0.494, 0.3123, 0.6587], ["O", 0.4822, 0.9884, 0.6391], ["O", 0.9808, 0.6844, 0.8589], ["O", 0.8502, 0.1635, 0.9594], ["O", 0.855, 0.6761, 0.6416], ["O", 0.4812, 0.8117, 0.6822], ["O", 0.166, 0.3607, 0.635], ["Sn", 0.5993, 0.2425, 0.8268], ["O", 0.9721, 0.9693, 0.9618], ["O", 0.5645, 0.0196, 0.9621], ["Ta", 0.6919, 0.9936, 0.9388], ["Sn", 0.4811, 0.5073, 0.824], ["Sn", 0.4578, 0.1423, 0.7194], ["O", 0.5996, 0.2948, 0.7445], ["O", 0.7231, 0.9177, 0.7481], ["Ta", 0.8558, 0.1681, 0.792], ["O", 0.3449, 0.6496, 0.6378], ["O", 0.4204, 0.4129, 0.9102], ["O", 0.6648, 0.8038, 0.6378], ["O", 0.4502, 0.1512, 0.9077], ["O", 0.568, 0.1054, 0.8578], ["Sn", 0.0024, 0.6629, 0.6655], ["O", 0.6777, 0.3538, 0.639], ["O", 0.1765, 0.3775, 0.9624], ["O", 0.9698, 0.9421, 0.7436], ["O", 0.1822, 0.4369, 0.7389], ["O", 0.591, 0.4278, 0.8028], ["O", 0.0804, 0.3675, 0.689], ["O", 0.4532, 0.716, 0.7382], ["Sn", 0.3353, 0.866, 0.6655], ["O", 0.9769, 0.52, 0.7506], ["O", 0.1824, 0.6704, 0.6808], ["O", 0.6719, 0.8442, 0.9601], ["O", 0.006, 0.1706, 0.8558], ["O", 0.8944, 0.4729, 0.6883], ["O", 0.7075, 0.1974, 0.7993], ["Sn", 0.8235, 0.5926, 0.8305], ["O", 0.1803, 0.5233, 0.9169], ["O", 0.4061, 0.1269, 0.8139], ["Sn", 0.8279, 0.4778, 0.9353], ["Sn", 0.1602, 0.2792, 0.8291], ["O", 0.8158, 0.9892, 0.7999], ["O", 0.9952, 0.8211, 0.6897], ["O", 0.5773, 0.2128, 0.6836], ["Ta", 0.1201, 0.9426, 0.7234], ["O", 0.8247, 0.0138, 0.9099], ["O", 0.3387, 0.1681, 0.9607], ["O", 0.3368, 0.1697, 0.638], ["Ta", 0.6115, 0.5944, 0.8978], ["O", 0.9678, 0.984, 0.6412], ["O", 0.1084, 0.1473, 0.7099], ["Sn", 0.1768, 0.6852, 0.9371], ["O", 0.5398, 0.6597, 0.7923], ["O", 0.8643, 0.3435, 0.9147], ["O", 0.062, 0.9395, 0.9068], ["O", 0.6599, 0.3402, 0.9607], ["Sn", 0.9833, 0.3992, 0.7223], ["O", 0.7729, 0.9519, 0.694], ["Sn", 0.5098, 0.654, 0.6619], ["Ta", 0.1096, 0.8316, 0.88], ["O", 0.8347, 0.1975, 0.6402], ["O", 0.5314, 0.005, 0.7265], ["O", 0.1097, 0.2422, 0.9143], ["O", 0.4098, 0.298, 0.6979], ["O", 0.2969, 0.9751, 0.6953], ["O", 0.0104, 0.3039, 0.8099], ["O", 0.7842, 0.7334, 0.9102], ["Sn", 0.7725, 0.2776, 0.6693], ["O", 0.9993, 0.6737, 0.9161], ["O", 0.332, 0.6763, 0.9603], ["O", 0.2829, 0.0859, 0.7417], ["O", 0.4818, 0.4849, 0.9614], ["O", 0.1647, 0.8174, 0.6395], ["O", 0.7289, 0.4078, 0.8484], ["Sn", 0.9076, 0.0707, 0.7238], ["O", 0.1556, 0.1216, 0.8073], ["O", 0.3383, 0.5081, 0.6833], ["O", 0.0018, 0.503, 0.9605], ["O", 0.029, 0.5172, 0.6381], ["Sn", 0.4836, 0.3081, 0.9367], ["O", 0.5581, 0.955, 0.9077], ["Ta", 0.2167, 0.0057, 0.8222], ["O", 0.6615, 0.4551, 0.9126], ["Sn", 0.8313, 0.8348, 0.6659], ["O", 0.6229, 0.5986, 0.8564], ["O", 0.9264, 0.211, 0.7541], ["O", 0.8278, 0.2156, 0.7068], ["Sn", 0.2674, 0.3482, 0.7128], ["O", 0.1483, 0.8512, 0.7992], ["Sn", 0.9513, 0.8116, 0.9401], ["Ta", 0.5782, 0.8722, 0.7186], ["O", 0.2964, 0.4476, 0.8028], ["O", 0.5013, 0.667, 0.9105], ["Sn", 0.0141, 0.3271, 0.9342], ["O", 0.6641, 0.6822, 0.6875], ["O", 0.2624, 0.8324, 0.9043], ["O", 0.4106, 0.4365, 0.7475], ["O", 0.1096, 0.7949, 0.7434], ["Sn", 0.5942, 0.4551, 0.7589], ["Sn", 0.3441, 0.565, 0.7668], ["Sn", 0.3466, 0.5166, 0.936], ["O", 0.2868, 0.9294, 0.8574], ["Sn", 0.7509, 0.8004, 0.7794], ["O", 0.8306, 0.6352, 0.962], ["Sn", 0.0053, 0.0779, 0.8908], ["Ta", 0.0831, 0.6723, 0.7761], ["O", 0.949, 0.5707, 0.8036], ["O", 0.0919, 0.9693, 0.8558], ["O", 0.7416, 0.6474, 0.7543], ["O", 0.5041, 0.4869, 0.6391], ["O", 0.8286, 0.7539, 0.813], ["O", 0.3435, 0.3562, 0.8493]]}, "structure_after_r2scan": {"lattice_angstrom": [[9.567, 5.524, 0.0], [-9.567, 5.524, 0.0], [0.0, 0.0, 46.795]], "sites_fractional": [["Ga", 0.0021, 0.4991, 0.5979], ["Ga", 0.1657, 0.8331, 0.5995], ["Ga", 0.9944, 0.997, 0.6028], ["Ga", 0.1652, 0.3306, 0.5969], ["Ga", 0.3355, 0.6652, 0.5975], ["Ga", 0.3307, 0.1637, 0.5993], ["Ga", 0.5006, 0.4973, 0.5985], ["Ga", 0.6674, 0.8337, 0.5988], ["Ga", 0.4955, 0.9976, 0.6006], ["Ga", 0.668, 0.3335, 0.5987], ["Ga", 0.8351, 0.6664, 0.6007], ["Ga", 0.8302, 0.1687, 0.6015], ["N", 0.169, 0.6671, 0.5854], ["N", 0.3306, 0.9976, 0.5856], ["N", 0.1617, 0.1612, 0.5865], ["N", 0.3355, 0.4985, 0.5848], ["N", 0.5006, 0.8333, 0.5858], ["N", 0.5003, 0.3318, 0.5855], ["N", 0.6687, 0.6649, 0.5861], ["N", 0.8319, 0.003, 0.5868], ["N", 0.6628, 0.1644, 0.5864], ["N", 0.8356, 0.5012, 0.5861], ["N", 0.9989, 0.8333, 0.5866], ["N", 0.9971, 0.3312, 0.5851], ["Ga", 0.1671, 0.6673, 0.5438], ["Ga", 0.3332, 0.9996, 0.5442], ["Ga", 0.1653, 0.1646, 0.5445], ["Ga", 0.334, 0.5, 0.5434], ["Ga", 0.5006, 0.8341, 0.5441], ["Ga", 0.5, 0.3329, 0.544], ["Ga", 0.6675, 0.6665, 0.5443], ["Ga", 0.834, 0.0013, 0.5449], ["Ga", 0.6662, 0.1658, 0.5446], ["Ga", 0.8336, 0.5008, 0.5442], ["Ga", 0.9998, 0.8339, 0.5448], ["Ga", 0.9987, 0.3324, 0.5438], ["N", 0.0, 0.5, 0.5304], ["N", 0.1667, 0.8333, 0.5304], ["N", 0.0, 0.0, 0.5304], ["N", 0.1667, 0.3333, 0.5304], ["N", 0.3333, 0.6667, 0.5304], ["N", 0.3333, 0.1667, 0.5304], ["N", 0.5, 0.5, 0.5304], ["N", 0.6667, 0.8333, 0.5304], ["N", 0.5, 0.0, 0.5304], ["N", 0.6667, 0.3333, 0.5304], ["N", 0.8333, 0.6667, 0.5304], ["N", 0.8333, 0.1667, 0.5304], ["Ga", 0.0, 0.5, 0.4886], ["Ga", 0.1667, 0.8333, 0.4886], ["Ga", 0.0, 0.0, 0.4886], ["Ga", 0.1667, 0.3333, 0.4886], ["Ga", 0.3333, 0.6667, 0.4886], ["Ga", 0.3333, 0.1667, 0.4886], ["Ga", 0.5, 0.5, 0.4886], ["Ga", 0.6667, 0.8333, 0.4886], ["Ga", 0.5, 0.0, 0.4886], ["Ga", 0.6667, 0.3333, 0.4886], ["Ga", 0.8333, 0.6667, 0.4886], ["Ga", 0.8333, 0.1667, 0.4886], ["N", 0.1667, 0.6667, 0.4749], ["N", 0.3333, 1.0, 0.4749], ["N", 0.1667, 0.1667, 0.4749], ["N", 0.3333, 0.5, 0.4749], ["N", 0.5, 0.8333, 0.4749], ["N", 0.5, 0.3333, 0.4749], ["N", 0.6667, 0.6667, 0.4749], ["N", 0.8333, 1.0, 0.4749], ["N", 0.6667, 0.1667, 0.4749], ["N", 0.8333, 0.5, 0.4749], ["N", 0.0, 0.8333, 0.4749], ["N", 1.0, 0.3333, 0.4749], ["Ga", 0.1667, 0.6667, 0.4331], ["Ga", 0.3333, 1.0, 0.4331], ["Ga", 0.1667, 0.1667, 0.4331], ["Ga", 0.3333, 0.5, 0.4331], ["Ga", 0.5, 0.8333, 0.4331], ["Ga", 0.5, 0.3333, 0.4331], ["Ga", 0.6667, 0.6667, 0.4331], ["Ga", 0.8333, 1.0, 0.4331], ["Ga", 0.6667, 0.1667, 0.4331], ["Ga", 0.8333, 0.5, 0.4331], ["Ga", 0.0, 0.8333, 0.4331], ["Ga", 1.0, 0.3333, 0.4331], ["N", 0.0, 0.5, 0.4194], ["N", 0.1667, 0.8333, 0.4194], ["N", 0.0, 0.0, 0.4194], ["N", 0.1667, 0.3333, 0.4194], ["N", 0.3333, 0.6667, 0.4194], ["N", 0.3333, 0.1667, 0.4194], ["N", 0.5, 0.5, 0.4194], ["N", 0.6667, 0.8333, 0.4194], ["N", 0.5, 0.0, 0.4194], ["N", 0.6667, 0.3333, 0.4194], ["N", 0.8333, 0.6667, 0.4194], ["N", 0.8333, 0.1667, 0.4194], ["Ga", 0.0, 0.5, 0.3776], ["Ga", 0.1667, 0.8333, 0.3776], ["Ga", 0.0, 0.0, 0.3776], ["Ga", 0.1667, 0.3333, 0.3776], ["Ga", 0.3333, 0.6667, 0.3776], ["Ga", 0.3333, 0.1667, 0.3776], ["Ga", 0.5, 0.5, 0.3776], ["Ga", 0.6667, 0.8333, 0.3776], ["Ga", 0.5, 0.0, 0.3776], ["Ga", 0.6667, 0.3333, 0.3776], ["Ga", 0.8333, 0.6667, 0.3776], ["Ga", 0.8333, 0.1667, 0.3776], ["N", 0.1667, 0.6667, 0.3639], ["N", 0.3333, 1.0, 0.3639], ["N", 0.1667, 0.1667, 0.3639], ["N", 0.3333, 0.5, 0.3639], ["N", 0.5, 0.8333, 0.3639], ["N", 0.5, 0.3333, 0.3639], ["N", 0.6667, 0.6667, 0.3639], ["N", 0.8333, 1.0, 0.3639], ["N", 0.6667, 0.1667, 0.3639], ["N", 0.8333, 0.5, 0.3639], ["N", 0.0, 0.8333, 0.3639], ["N", 1.0, 0.3333, 0.3639], ["H", 0.3333, 1.0, 0.3421], ["H", 0.1667, 0.1667, 0.3421], ["H", 0.3333, 0.5, 0.3421], ["H", 0.5, 0.8333, 0.3421], ["H", 0.6667, 0.6667, 0.3421], ["H", 0.6667, 0.1667, 0.3421], ["H", 0.8333, 0.5, 0.3421], ["H", 0.0, 0.8333, 0.3421], ["H", 1.0, 0.3333, 0.3421], ["Ga", 0.0012, 0.5013, 0.0009], ["Ga", 0.1656, 0.8352, 0.0003], ["Ga", 0.9976, 0.998, 0.0], ["Ga", 0.1698, 0.3367, 0.0004], ["Ga", 0.3347, 0.67, 0.0005], ["Ga", 0.334, 0.1682, 0.999], ["Ga", 0.4992, 0.4999, 0.0006], ["Ga", 0.6677, 0.835, 0.9998], ["Ga", 0.5058, 0.0034, 0.9992], ["Ga", 0.6645, 0.3323, 0.0004], ["Ga", 0.8323, 0.6623, 0.0016], ["Ga", 0.8348, 0.168, 0.9999], ["N", 0.1672, 0.6683, 0.0137], ["N", 0.3359, 0.0005, 0.0126], ["N", 0.1657, 0.1669, 0.013], ["N", 0.335, 0.5038, 0.0142], ["N", 0.5013, 0.8347, 0.0137], ["N", 0.5001, 0.3342, 0.0142], ["N", 0.6673, 0.6679, 0.0132], ["N", 0.8327, 0.0015, 0.014], ["N", 0.6702, 0.1702, 0.014], ["N", 0.8332, 0.497, 0.0142], ["N", 0.9985, 0.8315, 0.0143], ["N", 0.0009, 0.3343, 0.0135], ["Ga", 0.167, 0.6671, 0.0555], ["Ga", 0.3342, 0.0003, 0.0548], ["Ga", 0.1667, 0.1666, 0.055], ["Ga", 0.3336, 0.5007, 0.0556], ["Ga", 0.5004, 0.8338, 0.0553], ["Ga", 0.4999, 0.3332, 0.0555], ["Ga", 0.6665, 0.6671, 0.0553], ["Ga", 0.8332, 0.0003, 0.0554], ["Ga", 0.6673, 0.1672, 0.0554], ["Ga", 0.8331, 0.4991, 0.0558], ["Ga", 0.0, 0.8334, 0.0557], ["Ga", 0.9998, 0.333, 0.0554], ["N", 0.0, 0.5, 0.0692], ["N", 0.1667, 0.8333, 0.0692], ["N", 0.0, 0.0, 0.0692], ["N", 0.1667, 0.3333, 0.0692], ["N", 0.3333, 0.6667, 0.0692], ["N", 0.3333, 0.1667, 0.0692], ["N", 0.5, 0.5, 0.0692], ["N", 0.6667, 0.8333, 0.0692], ["N", 0.5, 0.0, 0.0692], ["N", 0.6667, 0.3333, 0.0692], ["N", 0.8333, 0.6667, 0.0692], ["N", 0.8333, 0.1667, 0.0692], ["Ga", 0.0, 0.5, 0.111], ["Ga", 0.1667, 0.8333, 0.111], ["Ga", 0.0, 0.0, 0.111], ["Ga", 0.1667, 0.3333, 0.111], ["Ga", 0.3333, 0.6667, 0.111], ["Ga", 0.3333, 0.1667, 0.111], ["Ga", 0.5, 0.5, 0.111], ["Ga", 0.6667, 0.8333, 0.111], ["Ga", 0.5, 0.0, 0.111], ["Ga", 0.6667, 0.3333, 0.111], ["Ga", 0.8333, 0.6667, 0.111], ["Ga", 0.8333, 0.1667, 0.111], ["N", 0.1667, 0.6667, 0.1247], ["N", 0.3333, 1.0, 0.1247], ["N", 0.1667, 0.1667, 0.1247], ["N", 0.3333, 0.5, 0.1247], ["N", 0.5, 0.8333, 0.1247], ["N", 0.5, 0.3333, 0.1247], ["N", 0.6667, 0.6667, 0.1247], ["N", 0.8333, 1.0, 0.1247], ["N", 0.6667, 0.1667, 0.1247], ["N", 0.8333, 0.5, 0.1247], ["N", 0.0, 0.8333, 0.1247], ["N", 1.0, 0.3333, 0.1247], ["Ga", 0.1667, 0.6667, 0.1665], ["Ga", 0.3333, 1.0, 0.1665], ["Ga", 0.1667, 0.1667, 0.1665], ["Ga", 0.3333, 0.5, 0.1665], ["Ga", 0.5, 0.8333, 0.1665], ["Ga", 0.5, 0.3333, 0.1665], ["Ga", 0.6667, 0.6667, 0.1665], ["Ga", 0.8333, 1.0, 0.1665], ["Ga", 0.6667, 0.1667, 0.1665], ["Ga", 0.8333, 0.5, 0.1665], ["Ga", 0.0, 0.8333, 0.1665], ["Ga", 1.0, 0.3333, 0.1665], ["N", 0.0, 0.5, 0.1802], ["N", 0.1667, 0.8333, 0.1802], ["N", 0.0, 0.0, 0.1802], ["N", 0.1667, 0.3333, 0.1802], ["N", 0.3333, 0.6667, 0.1802], ["N", 0.3333, 0.1667, 0.1802], ["N", 0.5, 0.5, 0.1802], ["N", 0.6667, 0.8333, 0.1802], ["N", 0.5, 0.0, 0.1802], ["N", 0.6667, 0.3333, 0.1802], ["N", 0.8333, 0.6667, 0.1802], ["N", 0.8333, 0.1667, 0.1802], ["Ga", 0.0, 0.5, 0.222], ["Ga", 0.1667, 0.8333, 0.222], ["Ga", 0.0, 0.0, 0.222], ["Ga", 0.1667, 0.3333, 0.222], ["Ga", 0.3333, 0.6667, 0.222], ["Ga", 0.3333, 0.1667, 0.222], ["Ga", 0.5, 0.5, 0.222], ["Ga", 0.6667, 0.8333, 0.222], ["Ga", 0.5, 0.0, 0.222], ["Ga", 0.6667, 0.3333, 0.222], ["Ga", 0.8333, 0.6667, 0.222], ["Ga", 0.8333, 0.1667, 0.222], ["N", 0.1667, 0.6667, 0.2357], ["N", 0.3333, 1.0, 0.2357], ["N", 0.1667, 0.1667, 0.2357], ["N", 0.3333, 0.5, 0.2357], ["N", 0.5, 0.8333, 0.2357], ["N", 0.5, 0.3333, 0.2357], ["N", 0.6667, 0.6667, 0.2357], ["N", 0.8333, 1.0, 0.2357], ["N", 0.6667, 0.1667, 0.2357], ["N", 0.8333, 0.5, 0.2357], ["N", 0.0, 0.8333, 0.2357], ["N", 1.0, 0.3333, 0.2357], ["H", 0.3333, 1.0, 0.2575], ["H", 0.1667, 0.1667, 0.2575], ["H", 0.3333, 0.5, 0.2575], ["H", 0.5, 0.8333, 0.2575], ["H", 0.6667, 0.6667, 0.2575], ["H", 0.6667, 0.1667, 0.2575], ["H", 0.8333, 0.5, 0.2575], ["H", 0.0, 0.8333, 0.2575], ["H", 1.0, 0.3333, 0.2575], ["O", 0.138, 0.8167, 0.9609], ["Ta", 0.1711, 0.4958, 0.6589], ["Ta", 0.4466, 0.0136, 0.8875], ["O", 0.2281, 0.6578, 0.7813], ["Sn", 0.4915, 0.3159, 0.6581], ["O", 0.4812, 0.9878, 0.6393], ["O", 0.9749, 0.6891, 0.8584], ["O", 0.8494, 0.1675, 0.9593], ["O", 0.8523, 0.6754, 0.6412], ["O", 0.4787, 0.8139, 0.6828], ["O", 0.1655, 0.3635, 0.6351], ["Sn", 0.5955, 0.2458, 0.8266], ["O", 0.9732, 0.9711, 0.9619], ["O", 0.5626, 0.0225, 0.962], ["Ta", 0.6914, 0.998, 0.9391], ["Sn", 0.4731, 0.5105, 0.8236], ["Sn", 0.4521, 0.1475, 0.7185], ["O", 0.5937, 0.3006, 0.7437], ["O", 0.7181, 0.928, 0.7489], ["Ta", 0.8485, 0.1721, 0.7909], ["O", 0.342, 0.6531, 0.638], ["O", 0.4196, 0.4163, 0.91], ["O", 0.6615, 0.8057, 0.6378], ["O", 0.4473, 0.1548, 0.9071], ["O", 0.5654, 0.1077, 0.857], ["Sn", 0.9996, 0.664, 0.6649], ["O", 0.675, 0.3561, 0.6385], ["O", 0.1763, 0.3789, 0.962], ["O", 0.9647, 0.9467, 0.7426], ["O", 0.1778, 0.441, 0.7385], ["O", 0.5833, 0.434, 0.802], ["O", 0.078, 0.3709, 0.6888], ["O", 0.4493, 0.7234, 0.7392], ["Sn", 0.3319, 0.8671, 0.6653], ["O", 0.9697, 0.5212, 0.7499], ["O", 0.1783, 0.6724, 0.681], ["O", 0.6724, 0.8487, 0.9601], ["O", 0.0003, 0.1751, 0.8555], ["O", 0.8893, 0.474, 0.688], ["O", 0.7013, 0.2037, 0.7981], ["Sn", 0.8136, 0.5988, 0.8306], ["O", 0.1803, 0.5265, 0.9165], ["O", 0.4007, 0.1355, 0.8144], ["Sn", 0.8267, 0.48, 0.9352], ["Sn", 0.1525, 0.282, 0.8283], ["O", 0.8085, 0.9954, 0.8005], ["O", 0.9917, 0.8217, 0.6891], ["O", 0.5747, 0.2178, 0.6833], ["Ta", 0.1141, 0.946, 0.7226], ["O", 0.8221, 0.0147, 0.9096], ["O", 0.3388, 0.1726, 0.9606], ["O", 0.3365, 0.1696, 0.6378], ["Ta", 0.6101, 0.5969, 0.8975], ["O", 0.9661, 0.983, 0.6412], ["O", 0.1042, 0.1523, 0.7097], ["Sn", 0.1766, 0.6881, 0.9369], ["O", 0.5294, 0.6679, 0.7936], ["O", 0.8634, 0.3463, 0.9145], ["O", 0.0589, 0.9421, 0.9067], ["O", 0.6597, 0.3426, 0.9605], ["Sn", 0.9778, 0.3997, 0.7219], ["O", 0.7655, 0.9463, 0.6945], ["Sn", 0.5075, 0.6563, 0.6619], ["Ta", 0.1053, 0.8334, 0.8799], ["O", 0.8301, 0.1964, 0.64], ["O", 0.5264, 0.012, 0.7267], ["O", 0.1065, 0.2446, 0.9134], ["O", 0.4039, 0.3008, 0.6971], ["O", 0.2941, 0.9777, 0.6948], ["O", 0.0022, 0.3064, 0.8094], ["O", 0.783, 0.7356, 0.9099], ["Sn", 0.7685, 0.2799, 0.6684], ["O", 0.9988, 0.6766, 0.9156], ["O", 0.3313, 0.6787, 0.9603], ["O", 0.2774, 0.0882, 0.741], ["O", 0.4808, 0.487, 0.9614], ["O", 0.1622, 0.8178, 0.6392], ["O", 0.7235, 0.412, 0.8479], ["Sn", 0.9024, 0.0742, 0.7231], ["O", 0.1478, 0.1234, 0.8071], ["O", 0.3355, 0.5141, 0.6837], ["O", 0.0012, 0.5052, 0.9602], ["O", 0.0252, 0.5175, 0.6379], ["Sn", 0.4834, 0.3119, 0.9366], ["O", 0.5575, 0.9618, 0.9076], ["Ta", 0.2114, 0.0088, 0.822], ["O", 0.6608, 0.4584, 0.9124], ["Sn", 0.8272, 0.8329, 0.6652], ["O", 0.6187, 0.5994, 0.8559], ["O", 0.924, 0.2172, 0.7532], ["O", 0.8238, 0.2156, 0.7057], ["Sn", 0.2635, 0.3529, 0.7124], ["O", 0.1442, 0.854, 0.7991], ["Sn", 0.9496, 0.8137, 0.94], ["Ta", 0.5725, 0.8789, 0.7191], ["O", 0.2892, 0.4457, 0.8015], ["O", 0.5014, 0.6703, 0.9107], ["Sn", 0.014, 0.3309, 0.9341], ["O", 0.6623, 0.6759, 0.6863], ["O", 0.2608, 0.8335, 0.9035], ["O", 0.4079, 0.4448, 0.7468], ["O", 0.1012, 0.7981, 0.7432], ["Sn", 0.5905, 0.4614, 0.7581], ["Sn", 0.3352, 0.5681, 0.7666], ["Sn", 0.3462, 0.5199, 0.9361], ["O", 0.2821, 0.934, 0.8571], ["Sn", 0.738, 0.8055, 0.7804], ["O", 0.8307, 0.6372, 0.9618], ["Sn", 0.0017, 0.0801, 0.89], ["Ta", 0.0731, 0.6748, 0.7755], ["O", 0.9331, 0.5771, 0.8021], ["O", 0.0882, 0.9745, 0.856], ["O", 0.7333, 0.6564, 0.7549], ["O", 0.4988, 0.4882, 0.639], ["O", 0.8198, 0.7619, 0.8137], ["O", 0.335, 0.3628, 0.8492]]}, "definitions": "The barrier for holes is the channel's valence edge less the insulator's, and that for electrons is the insulator's conduction edge less the channel's. By our own rule, the glass's valence edge passes over one filled level for every 20 anions, which in oxides usually puts it 0.2 to 0.7 eV under the highest, and with nitrogen can put it further. Its conduction edge passes over up to as many empty levels that are spread over fewer than ten atoms.", "run_times": ["r²SCAN and HSE06 on the channel's crystal (4 atoms): 11 s on 16 vCPUs (Intel Xeon).", "melt, quench and vibrations of the glass with PET-MAD, 6 runs (104 atoms): 1,802 to 2,399 s each on 4 vCPUs (AMD EPYC).", "r²SCAN relaxation of the glass in the DFT code, 6 runs (104 atoms): 273 to 554 s each on 16 vCPUs (Intel Xeon).", "levels of the glass in the DFT code, once with HSE06 and twice with dielectric-dependent PBE0, 6 runs (104 atoms): 422 to 854 s each on 16 vCPUs (Intel Xeon).", "melt and quench of the insulator on the channel with PET-MAD, 10 runs (284 atoms): 548 to 3,017 s each on 16 vCPUs (AMD EPYC, Intel Xeon).", "r²SCAN relaxation of the stack in the DFT code, 10 runs (374 atoms): 491 to 1,434 s each on 16 vCPUs (Intel Xeon)."]}